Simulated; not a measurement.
{"formula": "Ba3Sn2S7", "space_group": "P2_1/c", "property": "large polarons", "method": {"name": "r²SCAN+rVV10, by Fröhlich's model and Feynman's solution of it, from the band masses, the Born charges and the vibrations at Γ, with the response to a field in r²SCAN", "program": "dft", "known_error": "In our tests on six simple semiconductors and halides, the electrons' coupling lay within 20% of the value that follows from measurements in five (listed by Devreese, arXiv:cond-mat/0004497) and was half of it in CuCl (whose measured phonon we took from memory), and holes, edges of d or f bands and compounds of Pb, Bi or Po weren't tested."}, "notes": ["Spin–orbit coupling is left out. Where an edge is made of the levels of Sn, other than s levels, it can change that carrier's mass severalfold, and the other values change with the mass.", "Masses are in electron masses, at the polar phonons' energy from each band edge, and α is the Fröhlich coupling. The model leaves out short-range forces, which can trap a carrier whatever its α.", "Here k is in the reciprocal vectors of the cell that is given.", "The remaining notes are on the crystal's structure and ground state.", "The gap in r²SCAN+rVV10 is typically 20 to 30% too narrow, by our tests."], "values": {"electron_frohlich_coupling": null, "electron_polaron_binding_meV": null, "electron_polaron_mass_m_e": null, "hole_frohlich_coupling": 4.31, "hole_polaron_binding_meV": 108, "hole_polaron_mass_m_e": null, "mean_longitudinal_polar_phonon_meV": 23}, "structure": {"cell": {"a": 11.081, "b": 6.77, "c": 18.745, "beta": 100.89}, "sites": [["Ba", "4e", 0.0115, 0.2204, 0.1079], ["Ba", "4e", 0.2416, 0.2227, 0.8342], ["Ba", "4e", 0.4411, 0.2289, 0.6103], ["Sn", "4e", 0.2247, 0.7018, 0.1957], ["Sn", "4e", 0.2945, 0.7021, 0.5032], ["S", "4e", 0.0453, 0.5623, 0.23], ["S", "4e", 0.1733, 0.5802, 0.0667], ["S", "4e", 0.1813, 0.1003, 0.989], ["S", "4e", 0.2524, 0.047, 0.1924], ["S", "4e", 0.2674, 0.6805, 0.8816], ["S", "4e", 0.4059, 0.5297, 0.2467], ["S", "4e", 0.5, 0.7256, 0.5614]], "relaxed_in": "r²SCAN+rVV10", "starting_structure": "a measured one from the Crystallography Open Database"}, "ground_state": {"method": "r²SCAN+rVV10", "program": "dft", "energy_above_hull_meV_per_atom": 9, "magnetic_order": "none"}, "notes_on_the_results": {"notes": ["ε∞ is 4.88 and ε₀ is 12.3, and 1/ε∞ − 1/ε₀, as a mean over directions, is 0.123. The longitudinal polar modes that screen most lie between 9 and 47 meV. One mean stands for them only roughly.", "Electrons, at a point near k = (0, 0.42, 0): the conductivity mass is 1.3, and α uses ⟨√m⟩² = 1.2. Summed over the polar modes, α is 3.34, and with a mean phonon of 24 meV the length √(ħ/2mω) is 11.6 Å. The polaron is bound by 83.0 meV, and its mass is 3.1. With the band's anisotropy, the coupling adds to the polaron's mass, to first order, as α = 3.93 would in a round band. By direction and band, the masses run from about 0.60 to 3.1 or more, so one mass stands for them only roughly. None of these numbers for the electrons counts as a value, since in r²SCAN+rVV10 another valley at Γ, or a flat stretch of the band, lies within 0.05 eV of their edge, and the model leaves that out.", "Holes, at Γ: the conductivity mass is 2.1, and α uses ⟨√m⟩² = 2.0, over 3 bands. Summed over the polar modes, α is 4.31, and with a mean phonon of 24 meV the length √(ħ/2mω) is 9.1 Å. The polaron is bound by 108 meV, and its mass is 7.4. With the band's anisotropy, the coupling adds to the polaron's mass, to first order, as α = 5.25 would in a round band. The bands' mixing, which is left out, would make the polaron heavier. By direction and band, the masses run from about 0.44 to 7.9 or more, so one mass stands for them only roughly. The band is no ellipsoid, and by a rough estimate its warping could change the polaron's mass by over a fifth. So the polaron's mass counts as no value.", "Each band within 0.12 eV of an edge is calculated out to 0.4 Å⁻¹ from it, and interpolated smoothly between the calculated directions. The conductivity mass is from the carriers' mean squared speed in those bands, by Boltzmann's weights. Their kT is set to two fifths of the phonons' energy, so that a parabolic band's current would be carried at that energy.", "For the coupling and the range of masses, a band is taken as a parabola in each direction, which understates α and the polaron's mass where it flattens further out. Where it doesn't reach the phonons' energy, the parabola is fitted where it comes nearest to that, and is rough. In the coupling, a split-off band counts by its Boltzmann factor at 300 K, or is left out if it's over 0.04 eV away and flat in some direction. A polaron's mass is the conductivity mass times the factor that Feynman's whole solution gives for the ellipsoid that best fits its band."]}, "run_times": {"this_property": ["r²SCAN+rVV10 finite-difference Γ-point phonons with their ground state (48 atoms, 12 k-points): 20 min on 16 vCPUs (Intel Xeon).", "r²SCAN DFPT permittivity and Born charges with their ground state (48 atoms, 12 k-points, further k-points of its own for the field's response): 74 s on 16 vCPUs (Intel Xeon).", "r²SCAN+rVV10 single point with band energies, 4 runs (48 atoms, 8 k-points): from 11 s (bands at 5 k-points) to 3.0 min (bands at 196 k-points) on 16 vCPUs, summing to 4.9 min.", "Together these used 7.0 vCPU-hours."]}}